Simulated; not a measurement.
{"title": "The binding of Cu–C pairs in Ir", "host": {"structure": "face-centred cubic", "space_group": "Fm-3m (225)", "sites_in_the_supercell": 108, "its_shortest_side_Å": 11.6}, "method": "Plane-wave PAW DFT in VASP 6.6.1, at 0 K and with no zero-point energy, in one periodic supercell of the ideal crystal. The learned potential PET-MAD proposed starts, and r²SCAN relaxed them. PBEsol and RPBE are single points on those structures, scaled to each one's own volume, and might themselves prefer others. All three share r²SCAN's corrections for a denser k-mesh and for elastic images. Relaxations were at a fixed lattice, at 420 eV on a 2×2×2 shifted mesh. The pairs' began shaken, and any symmetry that they nearly ended with was then made exact. The guests' values are from final single points at 500 eV, on a 4×4×4 shifted mesh, with Gaussian smearing of 0.2 eV extrapolated to none. The denser mesh is 6×6×6 shifted, with r²SCAN's density held, so VASP warns of its stress and forces, which aren't used. The potential relaxed 33 placings of the pair, and r²SCAN 3 of those: the nearest few, and the potential's lowest. So a lower form, or a bound one further apart, can have been missed. Sites are compared without the correction for images, with a replaced atom going to the bulk. No run with a guest had spin.", "definitions": "A binding energy is the total energy of the two lone guests' cells, less that of the pair's cell and the perfect one, so it's positive where they attract. It's corrected for each cell's elastic energy with its periodic images, by point dipoles in an anisotropic continuum, from r²SCAN's stresses and stiffness in all three methods. Each guest is on the site that r²SCAN found lowest for it alone, of those listed as tried, and may shift in a pair. Only the lowest place of each sort is given, and another, such as a second kind of void, can lie within 0.03 eV. The host lacks only the atoms that the guests replace. No further vacancy, antisite or third guest takes part, and nothing precipitates, though any of those may lie far lower. Spins are collinear, with no spin–orbit coupling. A relaxation volume is that by which the free crystal would swell, and a moment is that in the atom's own sphere. A guest's neighbours are the host's atoms up to 0.35 Å beyond its nearest. A lone guest's offset of under 0.1 Å from its site may only be left from a shaken start.", "lab_check": "Pairs of a substitutional and an interstitial guest missed our mark against measurements. For O with Ti, V and Ta in Nb, r²SCAN binds too weakly by 0.19, 0.14 and 0.24 eV (27, 25 and 80%), so its mean error is 37% of their mean binding, where the mark was 30%. The signs and the order are right. Those measurements (Lauf and Altstetter, Acta Metall. 27, 1979) rest on a model of trapping in alloys of a few per cent. No other host, and no interstitial but O, was checked.", "known_errors": "The cell's size is probably the largest error. Going from 108 to 256 atoms moved r²SCAN's binding energy of the closest pair by 0.004 eV (2%) for Al–Al in Cu and 0.005 (10%) for Cu–Cu in Al, but by 0.08 (48%) for Ti–O in Al, whose greatest fell by 0.06 (60%). So one of under about 0.1 eV may be the cell's, even where the methods agree. Relaxing at the coarser settings can leave 0.02 eV, which is 20% of a weak binding of 0.1 eV. In five cases, denser meshes moved r²SCAN's by up to 0.024 eV (at most 14% of a case's largest), and the other two methods', with the shared correction, by up to 0.04 (at most 42%). In two, a higher cutoff with harder datasets moved them by up to 0.008 eV (5%). Those tests moved a lone guest's relaxation volume by up to 1.3 Å³ (20%). A harder search with the same potential, from another seed, found no lower pair in 6 of 6 cases. All these tests were in Al or Cu, but for one of the self-consistent mesh in Mo. Halving the smearing moves a binding energy by 0.005 eV on average (5% of a weak one), and by up to 0.025. No second code has repeated these values.", "host's_volume_per_atom_Å³": {"r²SCAN": 14.3, "PBEsol": 14.09, "RPBE": 14.69}, "lone_guests_in_r²SCAN": {"Cu": {"site": "in place of Ir", "neighbours_Å": "12 Ir at 2.72", "off_its_site_Å": 0.0, "Bader_charge": 0.4, "relaxation_volume_Å³": -2.0, "principal_elastic_dipoles_eV": [-4.8, -4.8, -4.8]}, "C": {"site": "between the sites", "other_sites_tried_eV_above_it": {"off-centre in a vacancy of Ir": 0.56}, "neighbours_Å": "6 Ir at 2.03", "Bader_charge": -0.61, "relaxation_volume_Å³": 8.3, "principal_elastic_dipoles_eV": [19.7, 19.7, 19.7]}}, "pairs": [{"distance_Å": 2.04, "binding_energy_eV": {"r²SCAN": 0.429, "PBEsol": 0.389, "RPBE": 0.342}, "of_which_the_corrections_eV": {"for_images": -0.014, "to_the_densest_mesh": -0.002}, "r²SCAN": {"shared_neighbours": 4, "change_in_relaxation_volume_Å³": -0.5, "host's_largest_move_Å": 0.1, "Cu": {"neighbours_Å": "4 Ir at 2.65, 4 Ir at 2.75, 4 Ir at 2.86", "off_its_site_Å": 0.12, "Bader_charge": 0.46}, "C": {"neighbours_Å": "4 Ir at 2.02, 1 Ir at 2.03", "Bader_charge": -0.64}}}, {"distance_Å": 3.36, "binding_energy_eV": {"r²SCAN": 0.246, "PBEsol": 0.234, "RPBE": 0.227}, "of_which_the_corrections_eV": {"for_images": -0.012, "to_the_densest_mesh": 0.003}, "r²SCAN": {"shared_neighbours": 3, "change_in_relaxation_volume_Å³": -0.1, "host's_largest_move_Å": 0.11, "Cu": {"neighbours_Å": "3 Ir at 2.69, 6 Ir at 2.73, 3 Ir at 2.74", "off_its_site_Å": 0.04, "Bader_charge": 0.39}, "C": {"neighbours_Å": "3 Ir at 2.02, 3 Ir at 2.04", "Bader_charge": -0.61}}}, {"distance_Å": 4.33, "binding_energy_eV": {"r²SCAN": 0.063, "PBEsol": 0.049, "RPBE": 0.043}, "of_which_the_corrections_eV": {"for_images": -0.013, "to_the_densest_mesh": -0.001}, "r²SCAN": {"shared_neighbours": 1, "change_in_relaxation_volume_Å³": -0.1, "host's_largest_move_Å": 0.13, "Cu": {"neighbours_Å": "1 Ir at 2.65, 1 Ir at 2.68, 2 Ir at 2.70, 2 Ir at 2.71, 2 Ir at 2.72, 4 Ir at 2.74", "off_its_site_Å": 0.03, "Bader_charge": 0.4}, "C": {"neighbours_Å": "2 Ir at 2.03, 3 Ir at 2.04, 1 Ir at 2.05", "Bader_charge": -0.61}}}], "greatest_binding_energy_of_these_eV": {"r²SCAN": 0.429, "PBEsol": 0.389, "RPBE": 0.342}, "the_methods'_agreement": {"the_closest_form": "attracts in r²SCAN, PBEsol and RPBE", "each_method's_lowest_form": "attracts in r²SCAN, PBEsol and RPBE", "methods_that_prefer_another_form_than_r²SCAN's_by_over_0.02_eV": "none"}, "pairing_constant": {"about": "The number of pairs over the product of the lone guests' numbers, all three counted per host atom, in a dilute solution at equilibrium. It's summed over the listed forms that bind, each by its number of orientations, and has no vibrational or magnetic entropy, so it's good only to an order of magnitude at best. It's less sure where a lone guest rattles on its site, as F does in Cu, whose 24 orientations could as well count as one. The guests may not move fast enough to reach it.", "log10_at_100_°C": {"r²SCAN": 6.6, "PBEsol": 6.0, "RPBE": 5.4}, "log10_at_400_°C": {"r²SCAN": 4.0, "PBEsol": 3.7, "RPBE": 3.4}}, "atoms_near_r²SCAN's_lowest_pair_Å": "Cu 0.00 0.00 0.00; C 0.00 0.00 2.04; Ir -2.02 0.00 2.03; Ir 0.00 2.02 2.03; Ir 2.02 0.00 2.03; Ir 0.00 -2.02 2.03; Ir 0.00 0.00 4.06; Ir -1.93 0.00 -1.82; Ir 0.00 1.93 -1.82; Ir 1.93 0.00 -1.82; Ir 0.00 -1.93 -1.82; Ir -1.94 1.94 0.09; Ir 1.94 1.94 0.09; Ir -1.94 -1.94 0.09; Ir 1.94 -1.94 0.09; Ir -1.95 1.95 3.99; Ir 1.95 1.95 3.99; Ir -1.95 -1.95 3.99; Ir 1.95 -1.95 3.99", "run_times": ["a reference's energy against its size, by r²SCAN in VASP (1 atoms): 72 s on 32 vCPUs (AMD EPYC).", "a reference's energy against its size, by PBEsol in VASP (1 atoms): 39 s on 32 vCPUs (AMD EPYC).", "a reference's energy against its size, by RPBE in VASP (1 atoms): 39 s on 32 vCPUs (AMD EPYC).", "a relaxation by r²SCAN at the quick settings, in VASP, 9 runs (108 to 109 atoms): 676 to 3,387 s each on 32 vCPUs (AMD EPYC, Intel Xeon).", "the strained host, for its stiffness, by r²SCAN in VASP, 6 runs (1 atoms): 313 to 358 s each on 32 vCPUs (AMD EPYC, Intel Xeon).", "tests of the perfect cell for a distortion and a moment, by r²SCAN in VASP (108 atoms): 4,508 s on 32 vCPUs (AMD EPYC).", "a single point by r²SCAN at the final settings, and on a denser mesh with its density held, in VASP, 7 runs (108 to 109 atoms): 1,880 to 13,292 s each on 32 vCPUs (AMD EPYC, Intel Xeon).", "a search with the learned potential PET-MAD, 6 runs: 23 to 132 s each on 8 vCPUs (AMD EPYC, Intel Xeon).", "a single point by PBEsol at the final settings, in VASP, 6 runs (108 to 109 atoms): 328 to 2,040 s each on 32 vCPUs (AMD EPYC, Intel Xeon).", "a single point by RPBE at the final settings, in VASP, 6 runs (108 to 109 atoms): 547 to 2,480 s each on 32 vCPUs (AMD EPYC, Intel Xeon)."]}